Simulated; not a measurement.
{"material": "C2/m CuAl(001) on C2/m CoGe(100)", "family": "joints between two conductors", "design": {"substrate": "CoGe", "film": "CuAl", "fit": 1}, "method": "One abrupt interface between two stoichiometric slabs in vacuum, at 0 K, with the film strained to the substrate. Indices are on the axes of each space group's standard setting. Each crystal was relaxed beforehand in r²SCAN+rVV10 in VASP. The learned potential PET-MAD ranked its faces and endings, and with D3 chose the arrangement, and but for magnetic metals and some other magnets set the film's thinning and inner displacements and each slab's far face, which DFT holds as they are. r²SCAN+rVV10 in our DFT code (PAW, 480 eV, dipole correction) relaxed up to 6 Å on each side of the interface, and the same atoms of each slab alone, for up to three pairs of endings. The values are those of the pair with the highest work of separation less the cost of its two cuts, which is the potential's less what the bare slabs gain in DFT.", "check_against_measurements": {"summary": "The works were compared with published values for 30 pairs. The 6 pairs of solid elements, whose values rest on estimated surface energies, were 0.27 J/m² off (root mean square), but the 24 of a metal on a carbide, nitride or boride, mostly measured as liquid drops and then raised by 28% (the median by which the solid metals' calculated surface energies exceed their liquids' measured surface tensions), were 1.3 J/m² too high on average, and their differences hardly beat predicting none (1.15 against 1.26 J/m²). The work functions of 41 faces, nearly all of elements, were 0.31 eV off, and 0.11 eV too low on average. Works between other compounds, and the distance, are unchecked. About a fifth of the library was added after this comparison: most of its magnets, ordered alloys and semimetals, every crystal of over 24 atoms, and those with Pr, Nd or a noble gas.", "properties": {"work of separation": {"bar": "missed, with an error in a change of 1.18 J/m², against a bar of 0.45 and 1.44 for predicting no change", "least_change_taken_as_resolved": "1.45 J/m²"}, "contact potential": {"bar": "missed, with an error in a change of 0.41 eV, against a bar of 0.30 and 0.82 for predicting no change", "least_change_taken_as_resolved": "0.45 eV"}}}, "warnings": ["Nothing tests how far the two crystals would react in time, or whether this interface could be grown. Other faces, endings or oxygen contents can give very different values."], "caution": "Some of these results are doubtful; see the notes after them.", "substrate": {"formula": "CoGe", "space_group": "C2/m", "lattice_lengths_A": [11.555, 3.704, 4.861], "face": "(100)", "cells_in_the_ending": 1, "outer_planes_before_relaxing": "Ge, Co₂ at 0.8 Å, Ge at 1.6 Å, CoGe at 3.0 Å", "on_the_relaxed_bare_face": "each element's outermost atom lies at a depth of 0.0 Å for Ge and 0.6 Å for Co", "bare_work_function_eV": 4.67}, "film": {"formula": "CuAl", "space_group": "C2/m", "lattice_lengths_A": [11.932, 4.062, 6.834], "face": "(001)", "cells_in_the_ending": 1, "outer_planes_before_relaxing": "Cu₂, Al₂ at 1.4 Å, Al at 1.7 Å, Cu₂ at 3.0 Å", "on_the_relaxed_bare_face": "each element's outermost atom lies at a depth of 0.0 Å for Cu and 1.2 Å for Al", "note": "The lattice lengths are the unstrained crystal's, and the bare levels the strained film's.", "bare_work_function_eV": 4.43}, "fit": "3 cells of CuAl(001) on 4 of CoGe(100), with [1-10] along [011], in 72.0 Å² and 186 atoms; the film is strained by +3.2% and −4.0% in the plane and +0.6% along its normal", "values": {"work_of_separation_J_per_m2": 2.7, "shortest_distance_across_A": 2.33, "contact_potential_eV": -0.24}, "standard_errors": {"work_of_separation_J_per_m2": 0.03, "contact_potential_eV": 0.24, "shortest_distance_across_A": 0.01}, "definitions": {"work_of_separation_J_per_m2": "The energy to part the interface into two relaxed slabs, with the film still strained.", "shortest_distance_across_A": "The shortest distance between an atom of the substrate and one of the film.", "contact_potential_eV": "The film's work function less the substrate's, on the bare faces that join.", "standard_errors": "Rough allowances for tied endings, a field in a slab, charge in r²SCAN's bands or a semimetal's gap on the k-mesh. They aren't statistical, and leave out the method's own error."}, "search": ["the learned potential PET-MAD, with D3's dispersion, relaxed 96 placings of 6 pairs of endings, and has a work of separation of 2.81 J/m² for this one", "CoGe ends, before relaxing and in one cell of its face, in Ge, Co₂ at 0.8 Å, Ge at 1.6 Å, CoGe at 3.0 Å", "CuAl ends, before relaxing and in one cell of its face, in Cu₂, Al₂ at 1.4 Å, Al at 1.7 Å, Cu₂ at 3.0 Å"], "other_endings": ["in the same DFT with CoGe ending in CoGe, CoGe at 1.4 Å, Ge at 2.8 Å and CuAl ending in CuAl₂, Cu₂ at 1.3 Å, Al₂ at 2.7 Å, which ranks 0.04 J/m² behind: contact potential −0.73 eV and work of separation 2.67 J/m², with a bare work function of 4.74 eV for CoGe, a bare work function of 4.01 eV for CuAl and Cu–Ge nearest across (its joined cell's furthest atom, of Al, moved 1.37 Å; less sure, for a rearranged joined cell)", "in the same DFT with CoGe ending in CoGe, CoGe at 1.4 Å, Ge at 2.8 Å, which ranks 0.07 J/m² behind: contact potential −0.31 eV and work of separation 2.63 J/m², with a bare work function of 4.74 eV for CoGe and Cu–Ge nearest across (its joined cell's furthest atom, of Ge, moved 1.75 Å; less sure, for a rearranged joined cell)", "another pair of endings ties with the first, in this ranking or in the potential's alone, so its values could have come first"], "bonding": "shortest distance across 2.33 Å (Cu–Ge, the film's atom first); contacts within 1.17 times their covalent radii and 0.7 Å of both atoms' shortest: Cu–Ge 15.3 per nm² at 2.33–2.73 Å, Al–Co 2.8 per nm² at 2.39–2.58 Å, Cu–Co 22.2 per nm² at 2.44–2.98 Å, Al–Ge 2.8 per nm² at 2.78–2.79 Å", "structure": {"cell_A": [[3.704, 4.861, 0.0], [-11.112, 4.861, 0.0], [0.0, 0.0, 46.08]], "symbols": "Ge Co Co Ge Ge Co Co Ge Ge Co Co Ge Ge Co Co Ge Ge Co Co Ge Ge Co Co Ge Ge Co Co Ge Ge Co Co Ge Ge Co Co Ge Ge Co Co Ge Ge Co Co Ge Ge Co Co Ge Ge Co Co Ge Ge Co Co Ge Ge Co Co Ge Ge Co Co Ge Ge Co Co Ge Ge Co Co Ge Ge Co Co Ge Ge Co Co Ge Ge Co Co Ge Ge Co Co Ge Ge Co Co Ge Ge Co Co Ge Al Cu Al Cu Cu Al Al Al Cu Cu Al Cu Al Cu Cu Al Al Al Cu Cu Al Cu Al Cu Cu Al Al Al Cu Cu Al Cu Al Cu Cu Al Al Al Cu Cu Al Cu Al Cu Cu Al Al Al Cu Cu Al Cu Al Cu Cu Al Al Al Cu Cu Al Cu Al Cu Cu Al Al Al Cu Cu Al Cu Al Cu Cu Al Al Al Cu Cu Al Cu Al Cu Cu Al Al Al Cu Cu", "substrate_atoms": 96, "positions_from_the_learned_potential_A": [[-5.56, 7.97, 6.91], [-5.56, 5.57, 7.19], [-7.41, 8.96, 8.13], [-7.41, 6.54, 8.29], [-9.26, 4.18, 9.59], [-7.41, 7.8, 10.39], [-7.41, 5.37, 10.38], [-5.56, 6.56, 11.17], [-7.41, 9.03, 12.47], [-7.41, 6.59, 12.61], [-5.56, 5.11, 13.84], [-5.56, 7.53, 13.98], [-7.41, 5.13, 15.28], [-5.56, 8.76, 16.07], [-5.56, 6.33, 16.07], [-7.41, 7.53, 16.87], [-5.52, 5.16, 18.16], [-5.53, 7.58, 18.31], [-7.36, 6.12, 19.44], [-7.41, 8.55, 19.58], [-5.53, 6.15, 21.01], [-7.43, 4.93, 21.62], [-7.44, 7.37, 21.67], [-5.63, 8.65, 22.14], [-5.56, 3.11, 6.91], [-1.86, 5.57, 7.19], [-7.41, 4.1, 8.13], [-3.71, 6.54, 8.29], [-5.56, 4.18, 9.59], [-3.71, 7.8, 10.39], [-3.71, 5.37, 10.38], [-1.85, 6.56, 11.17], [-7.41, 4.17, 12.47], [-3.7, 6.59, 12.61], [-1.85, 5.11, 13.84], [-5.56, 2.67, 13.98], [-3.7, 5.13, 15.28], [-5.56, 3.9, 16.07], [-1.85, 6.33, 16.07], [-3.7, 7.53, 16.87], [-1.94, 5.15, 18.15], [-5.58, 2.75, 18.32], [-3.69, 6.1, 19.56], [-7.38, 3.65, 19.66], [-1.78, 6.26, 21.01], [-3.67, 4.88, 21.82], [-3.65, 7.34, 21.82], [-5.64, 3.89, 22.67], [1.85, 3.11, 6.91], [-9.26, 5.57, 7.19], [-0.0, 4.1, 8.13], [-0.0, 1.68, 8.29], [1.85, 4.18, 9.59], [-0.0, 2.94, 10.39], [-0.0, 0.51, 10.38], [-9.26, 6.56, 11.17], [0.0, 4.17, 12.47], [0.0, 1.73, 12.61], [-9.26, 5.11, 13.84], [1.85, 2.67, 13.98], [0.0, 0.27, 15.28], [1.85, 3.9, 16.07], [-9.26, 6.33, 16.07], [0.0, 2.67, 16.87], [-9.2, 5.14, 18.13], [1.87, 2.74, 18.31], [0.03, 1.27, 19.29], [0.01, 3.81, 19.57], [-9.28, 6.21, 20.83], [-0.1, 0.14, 21.53], [-0.04, 2.56, 21.48], [1.81, 3.67, 22.49], [-1.86, 3.11, 6.91], [1.85, 5.57, 7.19], [-3.71, 4.1, 8.13], [-3.71, 1.68, 8.29], [-1.85, 4.18, 9.59], [-3.71, 2.94, 10.39], [-0.0, 5.37, 10.38], [-1.85, 1.7, 11.17], [-3.7, 4.17, 12.47], [-3.7, 1.73, 12.61], [1.85, 5.11, 13.84], [-1.85, 2.67, 13.98], [0.0, 5.13, 15.28], [-1.85, 3.9, 16.07], [-1.85, 1.47, 16.07], [-3.7, 2.67, 16.87], [1.86, 5.14, 18.1], [-1.88, 2.73, 18.36], [-0.1, 6.18, 19.37], [-3.75, 3.68, 19.77], [-1.92, 1.46, 20.65], [0.07, 5.05, 21.75], [-3.81, 2.49, 22.6], [-1.78, 3.65, 22.39], [-2.75, 7.13, 39.17], [-0.35, 6.29, 39.15], [-4.15, 3.83, 39.03], [-2.18, 5.11, 37.98], [-4.71, 5.89, 37.95], [-0.29, 6.38, 36.65], [-3.19, 6.9, 36.41], [-3.58, 4.19, 36.16], [-5.34, 3.06, 34.93], [-1.75, 5.43, 34.91], [-5.99, 5.07, 33.64], [-3.56, 4.24, 33.62], [-3.6, 6.66, 33.59], [-5.37, 3.06, 32.33], [-1.79, 5.4, 32.26], [-3.53, 4.29, 31.01], [-0.23, 6.42, 30.8], [-3.12, 6.94, 30.58], [-4.86, 5.83, 29.33], [-4.98, 3.31, 29.26], [-3.02, 4.6, 28.0], [-3.05, 7.0, 28.0], [-0.66, 6.18, 27.91], [-4.82, 5.86, 26.71], [-4.87, 3.38, 26.64], [-2.95, 7.0, 25.5], [-3.51, 4.09, 24.62], [0.09, 6.32, 24.75], [-1.95, 5.76, 23.6], [-4.55, 6.12, 23.81], [-0.28, 3.89, 39.17], [2.12, 3.05, 39.15], [2.02, 5.45, 39.03], [0.29, 1.87, 37.98], [-2.24, 2.65, 37.95], [2.17, 3.14, 36.65], [-0.73, 3.66, 36.41], [-1.11, 0.94, 36.16], [0.83, 4.68, 34.93], [0.72, 2.19, 34.91], [-3.52, 1.83, 33.64], [-1.09, 1.0, 33.62], [-1.13, 3.42, 33.59], [0.81, 4.68, 32.33], [0.68, 2.16, 32.26], [-1.06, 1.05, 31.01], [2.23, 3.18, 30.8], [-0.65, 3.7, 30.58], [-2.39, 2.59, 29.33], [1.19, 4.93, 29.26], [-0.58, 1.34, 28.07], [-0.64, 3.76, 27.99], [1.8, 2.93, 27.99], [-2.46, 2.6, 26.66], [1.1, 4.92, 26.64], [-0.75, 3.87, 25.34], [-0.87, 1.18, 25.38], [2.11, 3.13, 25.18], [0.65, 1.92, 23.74], [-1.69, 1.23, 23.11], [-8.93, 5.51, 39.17], [-6.52, 4.67, 39.15], [-6.62, 7.07, 39.03], [-4.65, 8.35, 37.98], [-7.18, 9.13, 37.95], [-6.47, 4.76, 36.65], [-9.37, 5.28, 36.41], [-6.05, 7.43, 36.16], [-7.81, 6.3, 34.93], [-7.93, 3.81, 34.91], [-8.46, 8.31, 33.64], [-6.03, 7.48, 33.62], [-9.77, 5.04, 33.59], [-7.84, 6.3, 32.33], [-7.96, 3.78, 32.26], [-6.0, 7.53, 31.01], [-6.41, 4.8, 30.8], [-9.29, 5.32, 30.58], [-7.33, 9.07, 29.33], [-7.45, 6.55, 29.26], [-5.49, 7.83, 28.01], [-9.26, 5.37, 28.0], [-6.79, 4.55, 27.96], [-7.34, 9.04, 26.68], [-7.48, 6.56, 26.73], [-9.12, 5.32, 25.39], [-5.99, 7.54, 25.14], [-6.32, 4.9, 25.15], [-7.85, 3.71, 23.93], [-7.27, 9.2, 23.89]], "relaxed_positions_A": [[-5.56, 7.97, 6.91], [-5.56, 5.57, 7.19], [-7.41, 8.96, 8.13], [-7.41, 6.54, 8.29], [-9.26, 4.18, 9.59], [-7.41, 7.8, 10.39], [-7.41, 5.37, 10.38], [-5.56, 6.56, 11.17], [-7.41, 9.03, 12.47], [-7.41, 6.59, 12.61], [-5.56, 5.11, 13.84], [-5.56, 7.53, 13.98], [-7.41, 5.13, 15.28], [-5.56, 8.76, 16.07], [-5.56, 6.33, 16.07], [-7.41, 7.53, 16.87], [-5.52, 5.16, 18.17], [-5.54, 7.57, 18.31], [-7.37, 6.11, 19.48], [-7.4, 8.52, 19.6], [-5.53, 6.14, 21.04], [-7.43, 4.9, 21.65], [-7.44, 7.36, 21.71], [-5.63, 8.64, 22.18], [-5.56, 3.11, 6.91], [-1.86, 5.57, 7.19], [-7.41, 4.1, 8.13], [-3.71, 6.54, 8.29], [-5.56, 4.18, 9.59], [-3.71, 7.8, 10.39], [-3.71, 5.37, 10.38], [-1.85, 6.56, 11.17], [-7.41, 4.17, 12.47], [-3.7, 6.59, 12.61], [-1.85, 5.11, 13.84], [-5.56, 2.67, 13.98], [-3.7, 5.13, 15.28], [-5.56, 3.9, 16.07], [-1.85, 6.33, 16.07], [-3.7, 7.53, 16.87], [-1.96, 5.15, 18.16], [-5.58, 2.75, 18.32], [-3.68, 6.1, 19.6], [-7.39, 3.63, 19.67], [-1.78, 6.24, 21.03], [-3.65, 4.85, 21.82], [-3.65, 7.31, 21.84], [-5.63, 3.88, 22.68], [1.85, 3.11, 6.91], [-9.26, 5.57, 7.19], [-0.0, 4.1, 8.13], [-0.0, 1.68, 8.29], [1.85, 4.18, 9.59], [-0.0, 2.94, 10.39], [-0.0, 0.51, 10.38], [-9.26, 6.56, 11.17], [0.0, 4.17, 12.47], [0.0, 1.73, 12.61], [-9.26, 5.11, 13.84], [1.85, 2.67, 13.98], [0.0, 0.27, 15.28], [1.85, 3.9, 16.07], [-9.26, 6.33, 16.07], [0.0, 2.67, 16.87], [-9.2, 5.13, 18.14], [1.86, 2.72, 18.32], [0.04, 1.25, 19.3], [0.01, 3.8, 19.59], [-9.28, 6.19, 20.87], [-0.1, 0.12, 21.54], [-0.05, 2.53, 21.51], [1.81, 3.65, 22.49], [-1.86, 3.11, 6.91], [1.85, 5.57, 7.19], [-3.71, 4.1, 8.13], [-3.71, 1.68, 8.29], [-1.85, 4.18, 9.59], [-3.71, 2.94, 10.39], [-0.0, 5.37, 10.38], [-1.85, 1.7, 11.17], [-3.7, 4.17, 12.47], [-3.7, 1.73, 12.61], [1.85, 5.11, 13.84], [-1.85, 2.67, 13.98], [0.0, 5.13, 15.28], [-1.85, 3.9, 16.07], [-1.85, 1.47, 16.07], [-3.7, 2.67, 16.87], [1.87, 5.13, 18.11], [-1.87, 2.73, 18.37], [-0.1, 6.17, 19.37], [-3.74, 3.68, 19.76], [-1.93, 1.43, 20.65], [0.06, 5.03, 21.78], [-3.83, 2.46, 22.64], [-1.79, 3.63, 22.43], [-2.75, 7.12, 39.26], [-0.34, 6.28, 39.24], [-4.15, 3.82, 39.11], [-2.17, 5.1, 38.07], [-4.7, 5.88, 38.03], [-0.29, 6.37, 36.73], [-3.19, 6.89, 36.49], [-3.58, 4.18, 36.25], [-5.33, 3.06, 35.02], [-1.75, 5.42, 34.99], [-5.98, 5.06, 33.72], [-3.55, 4.23, 33.7], [-3.59, 6.65, 33.68], [-5.36, 3.05, 32.41], [-1.78, 5.39, 32.35], [-3.52, 4.28, 31.09], [-0.23, 6.41, 30.88], [-3.11, 6.93, 30.66], [-4.85, 5.82, 29.41], [-4.98, 3.3, 29.34], [-3.03, 4.57, 28.07], [-3.05, 6.99, 28.05], [-0.64, 6.17, 28.0], [-4.81, 5.83, 26.77], [-4.89, 3.35, 26.7], [-2.93, 6.98, 25.53], [-3.53, 4.04, 24.65], [0.1, 6.27, 24.77], [-1.94, 5.69, 23.66], [-4.52, 6.08, 23.83], [-0.28, 3.88, 39.26], [2.13, 3.04, 39.24], [2.03, 5.44, 39.11], [0.3, 1.86, 38.07], [-2.23, 2.64, 38.03], [2.18, 3.13, 36.73], [-0.72, 3.65, 36.49], [-1.11, 0.94, 36.25], [0.84, 4.68, 35.02], [0.72, 2.18, 34.99], [-3.52, 1.82, 33.72], [-1.08, 0.99, 33.7], [-1.12, 3.41, 33.68], [0.81, 4.67, 32.41], [0.69, 2.15, 32.35], [-1.05, 1.04, 31.09], [2.24, 3.17, 30.88], [-0.64, 3.69, 30.66], [-2.38, 2.58, 29.41], [1.2, 4.92, 29.34], [-0.6, 1.31, 28.12], [-0.64, 3.74, 28.07], [1.81, 2.93, 28.06], [-2.47, 2.58, 26.71], [1.09, 4.89, 26.69], [-0.76, 3.83, 25.4], [-0.9, 1.14, 25.41], [2.11, 3.13, 25.21], [0.62, 1.91, 23.77], [-1.69, 1.21, 23.12], [-8.92, 5.5, 39.26], [-6.52, 4.66, 39.24], [-6.61, 7.06, 39.11], [-4.64, 8.34, 38.07], [-7.17, 9.12, 38.03], [-6.46, 4.75, 36.73], [-9.36, 5.27, 36.49], [-6.04, 7.42, 36.25], [-7.8, 6.3, 35.02], [-7.92, 3.8, 34.99], [-8.45, 8.3, 33.72], [-6.02, 7.48, 33.7], [-9.76, 5.03, 33.68], [-7.83, 6.29, 32.41], [-7.95, 3.77, 32.35], [-5.99, 7.52, 31.09], [-6.4, 4.79, 30.88], [-9.29, 5.31, 30.66], [-7.32, 9.06, 29.41], [-7.45, 6.54, 29.34], [-5.51, 7.81, 28.06], [-9.26, 5.36, 28.07], [-6.78, 4.54, 28.03], [-7.34, 9.03, 26.73], [-7.48, 6.53, 26.77], [-9.12, 5.3, 25.42], [-5.97, 7.52, 25.18], [-6.31, 4.88, 25.19], [-7.83, 3.68, 23.96], [-7.27, 9.18, 23.9]], "largest_force_eV_per_A": 0.016}, "notes_on_the_results": {"warnings": ["The joined cell has rearranged, moving an atom of Cu in CuAl by 1.7 Å, and another search could end elsewhere."]}, "run_times": ["structure search with the learned potential PET-MAD and D3 (186 atoms): 930 s on 16 vCPUs (AMD EPYC).", "r²SCAN+rVV10 relaxation of a slab in our DFT code, 7 runs (90 to 186 atoms): 124 to 2,136 s each on 16 vCPUs (AMD EPYC, Intel Xeon).", "r²SCAN+rVV10 single point of a slab in our DFT code, 3 runs (186 atoms): 602 to 846 s each on 60 vCPUs (AMD EPYC, Intel Xeon).", "r²SCAN+rVV10 single point of a slab in our DFT code, 4 runs (90 to 96 atoms): 179 to 298 s each on 16 vCPUs (Intel Xeon)."]}